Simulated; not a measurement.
{"material": "amorphous ZrO₂", "defect": "Pd in place of Zr", "method": "These results are calculated by density functional theory, in the hybrid HSE06 unless a key names another functional. The film is modelled by 6 periodic cells, with no surface, which were chosen from 12 for a low energy and a wide gap. First the learned potential PET-MAD-S 1.6 quenched them from the melt at about 70 K/ps, with springs to keep hot anions from pairing. r²SCAN then aged each by keeping whichever of over 100 local disturbances lowered it, and r²SCAN+rVV10 relaxed it to zero stress. Plain r²SCAN then relaxed its atoms once more. Each site is a random Zr atom of a cell. The film only relaxes about the defect, and isn't melted or annealed with it, so an impurity that was there during growth may be bonded otherwise. Our plane-wave PAW DFT code relaxed each charge at fixed volume and spin, first in r²SCAN (500 eV) from distorted starts and from the neighbouring charges' structures, and then in HSE06 (450 eV) from the best of those, at Γ. Spin–orbit coupling and zero-point motion are left out. Charged cells have Kumagai and Oba's correction, and vertical levels that of Gake et al., both in our own code, with the film's dielectric constants from perturbation theory in r²SCAN, at Γ in one to three of its cells.", "known_error": "In our tests, mostly on vacancies, H and main-group guests in oxides and nitrides, a site's thermodynamic level in HSE06 moved by 0.05 eV in VASP at the same structures (root mean square), by 0.2 in a cell four times as large, and by 0.2 with 60% more starts, which moved a mean of six sites by 0.1. Most hardly moved, and a few by 1 eV or more. Those starts moved HSE06's vertical levels by 0.4 eV, and formation energies in both HSE06 and r²SCAN by 0.2, apart from two sites in Si₃N₄. Where we compared them, HSE06's gaps of such cells lay from about 1.5 eV under measured ones (SiO₂ and AlN) to about 1 over (Nb₂O₅), so whether a level near an edge is in a real film's gap isn't settled.", "check_against_measurements": "In HSE06, eleven vertical levels in amorphous oxides were 0.9 eV from measured absorption, photoemission and detrapping energies (root mean square), which misses our bar of 0.6, though an absorption also has the attraction that these leave out. The error in a change was 1.2 eV, against 2.1 for predicting none. HSE06's thermodynamic levels in two silicate glasses failed against redox potentials in melts: under 80% of pairs were in order, and changes were worse than predicting none. A melt compensates each charge and these cells don't, and the errors follow the defect's charge, by about 1 eV for each unit.", "definitions": "A level is the Fermi level at which two relaxed charges are equal in energy, whatever barrier lies between them. A vertical level keeps the atoms of its first charge, and has no attraction between electron and hole. Each method's edges are its own highest filled and lowest empty levels of the same cell with nothing added. They can be tail states, and they and the film's own traps can lie on the miscoordinated atoms that a fast quench leaves. U is the level at which a charge gains an electron less that at which it loses one. It is given only at sites where every carrier is on or beside the defect, and the spin on the Pd changes in both steps with no bond between anions made or broken, so its mean needn't be the difference of the mean levels. A carrier counts as spread if under about half of it lies in a sphere of 15 atoms' volume. So small a cell can't hold a shallow, hydrogen-like state. A state with no unpaired electron is spin-restricted. Each method has its own state of each charge, which is the lowest that it found, except that one with a spread carrier has to be 0.7 eV lower to count, and one with a carrier trapped elsewhere 0.5 eV. Charges that weren't tried can be lower, as the film itself can trap further carriers. A bond is any contact within 0.45 Å of the covalent radii's sum that no third atom bridges at over 80°. Formation energies have the Fermi level at the method's own valence edge, and exchange atoms with fcc Pd and ω-Zr. They leave out what the glass itself gained, where undoing the defect shows a gain. If the Pd held all the change, its formal valence would be the charge plus 4. An atom's spin or share is that in its Voronoi cell.", "charges_tried": ["+1", "0", "−1", "−2", "−3", "−4"], "site": "2 of 6", "place_angstrom": [4.92, 5.52, 9.45], "bonds_of_the_Zr_that_was_there_in_r2scan": "O at 2.05, O at 2.09, O at 2.14, O at 2.15, O at 2.19, O at 2.23, O at 2.27 Å", "the_host_cells_atoms_by_number_of_bonds_in_r2scan": {"O": {"2": 3, "3": 43, "4": 26}, "Zr": {"5": 1, "6": 15, "7": 16, "8": 4}}, "structure_before_relaxing_made_from_the_r2scan_host": {"lattice_angstrom": [[10.861, 0.151, -0.11], [0.15, 10.76, 0.045], [-0.113, 0.045, 11.464]], "positions_angstrom": {"O1": [0.73, 4.31, 7.29], "O2": [6.19, 6.11, 2.67], "O3": [8.78, 1.59, 7.95], "O4": [4.35, 8.71, 2.46], "O5": [4.2, 3.57, 3.59], "O6": [9.13, 3.8, 9.23], "O7": [7.6, 9.47, 9.8], "O8": [1.07, 7.69, 3.89], "O9": [5.86, 8.81, 6.15], "O10": [7.68, 1.45, 10.52], "O11": [7.83, 4.8, 4.19], "O12": [6.76, 4.52, 10.33], "O13": [4.13, 9.44, 11.27], "O14": [4.54, 1.29, 11.32], "O15": [1.92, 7.58, 10.97], "O16": [0.41, 2.26, 9.18], "O17": [2.06, 2.89, 0.31], "O18": [6.11, 3.83, 1.19], "O19": [1.89, 5.22, 5.14], "O20": [6.24, 3.5, 5.52], "O21": [0.19, 0.56, 0.43], "O22": [4.6, 7.07, 7.99], "O23": [7.41, 7.14, 4.8], "O24": [0.77, 10.2, 3.79], "O25": [3.66, 10.44, 4.67], "O26": [0.07, 10.2, 6.84], "O27": [3.08, 10.4, 7.68], "O28": [3.69, 4.33, 6.91], "O29": [3.76, 1.9, 5.94], "O30": [10.2, -0.07, 9.42], "O31": [2.92, 2.02, 8.66], "O32": [1.68, 2.32, 4.25], "O33": [6.6, 6.89, 9.81], "O34": [0.8, 1.76, 6.66], "O35": [5.22, 6.02, 5.3], "O36": [10.17, 5.62, 4.28], "O37": [10.24, 1.79, 2.98], "O38": [8.07, 9.63, 7.39], "O39": [2.84, 6.3, 2.16], "O40": [9.06, 10.29, 1.9], "O41": [8.75, 6.04, 10.92], "O42": [6.71, 9.46, 3.83], "O43": [2.85, 5.44, 9.22], "O44": [2.15, 10.86, 10.16], "O45": [7.63, 2.49, 3.04], "O46": [9.8, 7.99, 6.16], "O47": [0.65, 5.04, 10.47], "O48": [8.58, 4.92, 1.79], "O49": [0.96, 8.74, 9.03], "O50": [7.55, 6.92, 7.42], "O51": [1.6, 6.89, 7.17], "O52": [6.26, 4.65, 7.89], "O53": [5.37, 1.07, 2.92], "O54": [9.03, 4.99, 6.86], "O55": [10.57, 6.73, 1.85], "O56": [10.1, 6.87, 8.51], "O57": [10.09, 3.06, 0.39], "O58": [6.09, 0.96, 6.67], "O59": [9.24, 8.35, 3.64], "O60": [0.41, 4.04, 2.4], "O61": [6.71, 10.44, 1.16], "O62": [7.72, 7.58, 1.28], "O63": [10.16, 8.82, 0.2], "O64": [8.83, 10.87, 4.72], "O65": [4.8, 6.33, 11.43], "O66": [9.67, 2.81, 5.3], "O67": [4.3, 3.73, 10.22], "O68": [3.55, 7.81, 4.91], "O69": [1.77, 8.99, 1.58], "O70": [2.76, 0.76, 2.15], "O71": [5.67, 1.89, 8.96], "O72": [5.43, 10.08, 8.53], "Zr73": [6.92, 5.76, 0.53], "Zr74": [5.48, 7.71, 4.08], "Zr75": [2.1, 3.29, 6.04], "Zr76": [3.45, 6.35, 6.39], "Zr77": [9.7, 1.86, 10.3], "Zr78": [2.2, 3.52, 9.95], "Zr79": [5.98, 2.73, 10.94], "Zr80": [10.01, 8.99, 7.95], "Zr81": [4.66, 10.47, 6.44], "Zr82": [8.51, 6.56, 3.11], "Zr83": [-0.11, 6.03, 6.3], "Zr84": [7.44, 0.43, 2.96], "Zr85": [0.94, 1.93, 1.68], "Zr86": [8.24, 5.58, 8.99], "Zr87": [8.14, 9.26, 0.3], "Zr88": [8.09, 9.03, 5.37], "Zr89": [9.41, 3.56, 3.41], "Zr90": [4.7, 10.61, 1.38], "Zr91": [6.38, 8.25, 8.31], "Zr92": [7.22, 0.53, 8.55], "Zr93": [1.25, 6.65, 9.27], "Zr94": [5.25, 2.88, 7.09], "Zr95": [7.05, 5.39, 6.02], "Zr96": [2.51, 9.1, 3.61], "Zr97": [10.63, 8.91, 2.32], "Zr98": [10.33, 5.08, 0.46], "Zr99": [10.6, 0.93, 4.9], "Zr100": [3.9, 0.38, 9.58], "Zr101": [9.94, 3.18, 7.4], "Zr102": [0.9, 9.53, 11.03], "Zr103": [3.56, 7.54, 0.77], "Zr104": [1.12, 0.43, 8.23], "Zr105": [6.09, 3.96, 3.24], "Zr106": [1.28, 5.77, 3.23], "Zr107": [3.61, 1.68, 3.81], "Pd108": [4.92, 5.52, 9.45]}}, "gap_in_hse06_ev": 5.35, "gap_in_r2scan_ev": 4.2, "levels": [{"charges": "+1/0", "above_valence_edge_in_hse06_ev": 1.62, "below_conduction_edge_in_hse06_ev": 3.73, "above_valence_edge_in_r2scan_ev": 0.54}, {"charges": "0/−1", "above_valence_edge_in_hse06_ev": 1.16, "below_conduction_edge_in_hse06_ev": 4.19, "above_valence_edge_in_r2scan_ev": 0.69}, {"charges": "−1/−2", "above_valence_edge_in_hse06_ev": 1.99, "below_conduction_edge_in_hse06_ev": 3.36, "above_valence_edge_in_r2scan_ev": 1.44}, {"charges": "−2/−3", "above_valence_edge_in_hse06_ev": 3.84, "below_conduction_edge_in_hse06_ev": 1.51, "above_valence_edge_in_r2scan_ev": 2.98}, {"charges": "−3/−4", "above_valence_edge_in_hse06_ev": 3.58, "below_conduction_edge_in_hse06_ev": 1.77, "above_valence_edge_in_r2scan_ev": 2.64}, {"charges": "+1/−1", "above_valence_edge_in_hse06_ev": 1.39, "below_conduction_edge_in_hse06_ev": 3.96, "above_valence_edge_in_r2scan_ev": 0.61}, {"charges": "−2/−4", "above_valence_edge_in_hse06_ev": 3.71, "below_conduction_edge_in_hse06_ev": 1.64, "above_valence_edge_in_r2scan_ev": 2.81}], "vertical_levels": [{"from_charge": "+1", "to_charge": "0", "above_valence_edge_in_hse06_ev": 3.02, "below_conduction_edge_in_hse06_ev": 2.33}, {"from_charge": "0", "to_charge": "−1", "above_valence_edge_in_hse06_ev": 3.2, "below_conduction_edge_in_hse06_ev": 2.15}, {"from_charge": "−1", "to_charge": "0", "above_valence_edge_in_hse06_ev": 0.05, "below_conduction_edge_in_hse06_ev": 5.3}, {"from_charge": "−1", "to_charge": "−2", "above_valence_edge_in_hse06_ev": 3.21, "below_conduction_edge_in_hse06_ev": 2.14}, {"from_charge": "−2", "to_charge": "−1", "above_valence_edge_in_hse06_ev": 0.87, "below_conduction_edge_in_hse06_ev": 4.48}, {"from_charge": "−2", "to_charge": "−3", "above_valence_edge_in_hse06_ev": 5.37, "below_conduction_edge_in_hse06_ev": -0.02, "notes_on_hse06": ["Here it lies within the conduction band."]}, {"from_charge": "−3", "to_charge": "−2", "above_valence_edge_in_hse06_ev": 1.96, "below_conduction_edge_in_hse06_ev": 3.39}, {"from_charge": "−3", "to_charge": "−4", "above_valence_edge_in_hse06_ev": 5.4, "below_conduction_edge_in_hse06_ev": -0.05, "notes_on_hse06": ["Here it lies within the conduction band."]}, {"from_charge": "−4", "to_charge": "−3", "above_valence_edge_in_hse06_ev": 1.9, "below_conduction_edge_in_hse06_ev": 3.45}], "u_by_charge_in_hse06_ev": {"−1": 0.82, "−2": 1.85, "−3": -0.26}, "states_in_hse06": [{"charge": "+1", "unpaired_electrons": 1, "carriers": "on or beside the defect", "lowest_of_the_charges_tried_at_fermi_levels": "below 1.39 eV", "formation_energy_in_r2scan_ev": 10.8, "correction_included_in_hse06_ev": 0.03, "bonds_of_the_added_Pd": "O at 1.97, O at 1.98, O at 1.99, O at 2.05, O at 2.12 Å", "new_bonds_between_anions": ["O12–O67 at 1.44 Å"], "atoms_with_most_spin": [{"atom": "Pd108", "spin": 0.62}, {"atom": "O65", "spin": 0.19, "from_the_added_atom_angstrom": 2.1, "bonds": "Zr at 2.00, Zr at 2.08, Pd at 2.12 Å"}], "other_minima": [{"uncorrected_energy_over_this_in_hse06_ev": 0.43, "unpaired_electrons": 1, "carriers": "some trapped elsewhere in the film"}, {"uncorrected_energy_over_this_in_hse06_ev": 0.63, "unpaired_electrons": 3, "carriers": "some trapped elsewhere in the film"}, {"uncorrected_energy_over_this_in_hse06_ev": 0.66, "unpaired_electrons": 3, "carriers": "some trapped elsewhere in the film"}, {"uncorrected_energy_over_this_in_hse06_ev": 0.72, "unpaired_electrons": 1}, {"uncorrected_energy_over_this_in_hse06_ev": 1.25, "unpaired_electrons": 3, "carriers": "some trapped elsewhere in the film"}], "unpaired_electrons_tried_in_either_method": [1, 3, 5], "starts": {"HSE06": 7, "r²SCAN": 25}, "largest_force_ev_per_angstrom": 0.043, "relaxed_positions_of_atoms_that_moved_over_0.15_angstrom": {"O10": [7.8, 1.28, 10.59], "O12": [6.8, 4.3, 10.32], "O22": [4.44, 7.28, 8.02], "O27": [3.1, 10.6, 7.7], "O31": [3.22, 2.32, 8.84], "O32": [1.78, 2.5, 4.27], "O33": [6.49, 6.77, 9.79], "O41": [8.6, 5.91, 10.89], "O43": [2.85, 5.32, 9.38], "O52": [6.65, 4.44, 7.79], "O65": [4.8, 6.46, 11.62], "O67": [5.37, 4.2, 10.15], "O71": [5.78, 1.85, 9.14], "Zr78": [1.95, 3.5, 9.88], "Zr79": [6.18, 2.44, 11.13], "Zr94": [5.29, 2.99, 7.2], "Zr104": [1.04, 0.3, 8.15], "Pd108": [4.68, 6.03, 9.55]}}, {"charge": "0", "unpaired_electrons": 0, "carriers": "on or beside the defect", "formation_energy_in_r2scan_ev": 11.34, "bonds_of_the_added_Pd": "O at 1.89, O at 1.92, O at 2.04, O at 2.07, O at 2.08, O at 2.08 Å", "other_minima": [{"uncorrected_energy_over_this_in_hse06_ev": 0.08, "unpaired_electrons": 0}, {"uncorrected_energy_over_this_in_hse06_ev": 0.16, "unpaired_electrons": 2}], "unpaired_electrons_tried_in_either_method": [0, 2, 4], "starts": {"HSE06": 3, "r²SCAN": 33}, "largest_force_ev_per_angstrom": 0.036, "relaxed_positions_of_atoms_that_moved_over_0.15_angstrom": {"O5": [4.39, 3.47, 3.06], "O7": [8.22, 9.83, 9.73], "O8": [1.17, 7.57, 3.88], "O10": [7.56, 1.71, 10.38], "O12": [6.38, 4.93, 9.89], "O13": [4.03, 9.55, 11.24], "O18": [6.33, 3.97, 0.9], "O19": [2.23, 5.21, 5.29], "O20": [5.97, 3.63, 5.22], "O22": [4.51, 7.15, 8.24], "O24": [0.72, 10.07, 3.92], "O27": [3.19, 10.55, 7.78], "O28": [4.19, 4.6, 7.45], "O29": [3.89, 2.01, 5.91], "O30": [10.39, 0.06, 9.44], "O31": [2.59, 2.38, 8.25], "O32": [1.9, 2.63, 4.37], "O33": [6.85, 7.68, 10.35], "O34": [0.68, 1.77, 6.56], "O35": [5.22, 6.13, 5.43], "O36": [10.35, 5.51, 4.31], "O37": [10.43, 1.77, 3.08], "O38": [7.91, 9.53, 7.39], "O40": [9.05, 10.11, 1.87], "O41": [8.55, 5.71, 10.96], "O43": [2.59, 5.45, 9.18], "O44": [2.18, 11.08, 10.12], "O45": [7.7, 2.38, 2.93], "O46": [9.73, 8.0, 6.35], "O47": [0.5, 5.09, 10.46], "O48": [8.7, 4.81, 1.93], "O50": [7.2, 6.67, 7.6], "O52": [7.03, 3.99, 7.55], "O53": [5.41, 0.89, 2.94], "O54": [9.14, 5.17, 6.84], "O56": [9.91, 7.08, 8.78], "O59": [9.35, 8.24, 3.73], "O61": [6.71, 10.26, 1.08], "O62": [7.9, 7.46, 1.35], "O65": [4.63, 6.36, 11.19], "O66": [9.48, 2.71, 5.31], "O67": [4.06, 3.76, 10.26], "O71": [5.45, 1.83, 8.89], "O72": [5.53, 10.04, 8.65], "Zr73": [6.79, 5.97, 0.36], "Zr75": [2.15, 3.22, 6.3], "Zr78": [1.92, 3.55, 9.85], "Zr79": [5.88, 2.89, 10.73], "Zr80": [9.83, 9.16, 8.2], "Zr84": [7.44, 0.29, 2.88], "Zr87": [8.17, 9.11, 0.18], "Zr91": [6.27, 8.15, 8.49], "Zr93": [1.08, 6.78, 9.31], "Zr94": [5.45, 2.89, 6.99], "Zr99": [10.46, 0.8, 4.96], "Zr100": [3.96, 0.28, 9.69], "Zr105": [6.27, 3.94, 3.02], "Zr106": [1.4, 5.63, 3.33], "Pd108": [4.47, 5.4, 9.35]}}, {"charge": "−1", "unpaired_electrons": 1, "carriers": "on or beside the defect", "lowest_of_the_charges_tried_at_fermi_levels": "above 1.39 eV and below 1.99 eV", "formation_energy_in_r2scan_ev": 12.03, "correction_included_in_hse06_ev": 0.07, "bonds_of_the_added_Pd": "O at 1.93, O at 1.93, O at 2.05, O at 2.09, O at 2.22 Å", "atoms_with_most_spin": [{"atom": "Pd108", "spin": 0.66}, {"atom": "O65", "spin": 0.2, "from_the_added_atom_angstrom": 2.2, "bonds": "Zr at 1.98, Zr at 2.07, Pd at 2.22 Å"}], "other_minima": [{"uncorrected_energy_over_this_in_hse06_ev": 1.12, "unpaired_electrons": 3}], "unpaired_electrons_tried_in_either_method": [1, 3], "starts": {"HSE06": 2, "r²SCAN": 22}, "largest_force_ev_per_angstrom": 0.019, "relaxed_positions_of_atoms_that_moved_over_0.15_angstrom": {"O5": [4.4, 3.47, 3.16], "O7": [8.16, 9.73, 9.65], "O10": [7.62, 1.65, 10.4], "O12": [6.46, 4.94, 10.05], "O14": [4.69, 1.34, 11.29], "O18": [6.36, 3.92, 0.98], "O20": [6.07, 3.58, 5.25], "O22": [4.57, 7.09, 8.22], "O24": [0.75, 10.12, 3.92], "O26": [-0.07, 10.23, 6.94], "O30": [10.34, 0.04, 9.45], "O32": [1.91, 2.65, 4.19], "O33": [6.84, 7.67, 10.38], "O35": [5.23, 6.11, 5.5], "O37": [10.41, 1.77, 3.07], "O38": [7.94, 9.64, 7.32], "O40": [9.05, 10.14, 1.86], "O41": [8.62, 5.79, 10.96], "O43": [2.66, 5.41, 9.1], "O45": [7.73, 2.38, 2.96], "O46": [9.73, 7.97, 6.36], "O48": [8.68, 4.84, 1.92], "O50": [7.3, 6.79, 7.63], "O52": [6.75, 4.2, 7.65], "O53": [5.43, 0.91, 2.91], "O54": [9.12, 5.11, 6.87], "O56": [9.95, 7.01, 8.77], "O59": [9.33, 8.27, 3.74], "O61": [6.71, 10.25, 1.07], "O62": [7.91, 7.49, 1.39], "O67": [4.12, 3.79, 10.4], "O71": [5.56, 1.94, 8.88], "O72": [5.5, 10.1, 8.66], "Zr73": [6.84, 5.95, 0.46], "Zr78": [2.04, 3.53, 9.91], "Zr79": [5.95, 2.9, 10.76], "Zr80": [9.8, 9.09, 8.21], "Zr84": [7.44, 0.29, 2.89], "Zr87": [8.14, 9.09, 0.16], "Zr91": [6.24, 8.19, 8.53], "Zr93": [1.13, 6.74, 9.32], "Zr94": [5.33, 2.91, 6.95], "Zr99": [10.49, 0.8, 4.98], "Zr105": [6.28, 3.93, 3.07], "Pd108": [4.55, 5.45, 9.52]}}, {"charge": "−2", "unpaired_electrons": 0, "carriers": "on or beside the defect", "lowest_of_the_charges_tried_at_fermi_levels": "above 1.99 eV and below 3.71 eV", "formation_energy_in_r2scan_ev": 13.46, "correction_included_in_hse06_ev": 0.3, "bonds_of_the_added_Pd": "O at 1.95, O at 1.95, O at 2.09, O at 2.10 Å", "other_minima": [{"uncorrected_energy_over_this_in_hse06_ev": 0.93, "unpaired_electrons": 2}], "unpaired_electrons_tried_in_either_method": [0, 2], "starts": {"HSE06": 2, "r²SCAN": 21}, "largest_force_ev_per_angstrom": 0.014, "relaxed_positions_of_atoms_that_moved_over_0.15_angstrom": {"O5": [4.39, 3.46, 3.15], "O7": [8.26, 9.94, 9.76], "O10": [7.6, 1.77, 10.38], "O12": [6.45, 4.99, 10.04], "O13": [3.97, 9.56, 11.32], "O14": [4.7, 1.37, 11.31], "O18": [6.32, 3.96, 0.99], "O20": [6.04, 3.56, 5.25], "O22": [4.51, 7.13, 8.15], "O24": [0.75, 10.12, 3.94], "O26": [-0.07, 10.24, 6.95], "O30": [10.41, 0.06, 9.44], "O32": [1.9, 2.63, 4.15], "O33": [6.96, 7.72, 10.28], "O35": [5.23, 6.11, 5.53], "O37": [10.4, 1.76, 3.07], "O38": [7.91, 9.59, 7.41], "O41": [8.66, 5.81, 10.96], "O43": [2.62, 5.38, 8.93], "O45": [7.71, 2.38, 2.96], "O46": [9.72, 8.0, 6.38], "O48": [8.67, 4.85, 1.93], "O50": [7.25, 6.75, 7.62], "O52": [6.78, 4.13, 7.64], "O53": [5.43, 0.9, 2.94], "O54": [9.11, 5.14, 6.87], "O56": [9.96, 7.05, 8.79], "O59": [9.32, 8.27, 3.75], "O61": [6.72, 10.26, 1.08], "O62": [7.93, 7.5, 1.41], "O65": [4.93, 6.71, 11.73], "O67": [4.08, 3.82, 10.39], "O71": [5.51, 1.94, 8.89], "O72": [5.52, 10.1, 8.72], "Zr73": [6.86, 5.97, 0.48], "Zr78": [2.06, 3.55, 9.89], "Zr79": [5.91, 3.0, 10.73], "Zr80": [9.83, 9.14, 8.23], "Zr84": [7.44, 0.28, 2.91], "Zr87": [8.16, 9.11, 0.15], "Zr91": [6.19, 8.17, 8.48], "Zr99": [10.48, 0.8, 4.99], "Zr105": [6.28, 3.93, 3.08], "Pd108": [4.52, 5.43, 9.37]}}, {"charge": "−3", "unpaired_electrons": 1, "carriers": "on or beside the defect", "formation_energy_in_r2scan_ev": 16.44, "correction_included_in_hse06_ev": 0.67, "bonds_of_the_added_Pd": "O at 2.10, O at 2.14, O at 2.22, O at 2.29 Å", "atoms_with_most_spin": [{"atom": "Pd108", "spin": 0.74}], "unpaired_electrons_tried_in_either_method": [1, 3], "starts": {"HSE06": 1, "r²SCAN": 18}, "largest_force_ev_per_angstrom": 0.036, "relaxed_positions_of_atoms_that_moved_over_0.15_angstrom": {"O1": [0.68, 4.3, 7.11], "O2": [6.26, 6.06, 2.87], "O5": [4.36, 3.45, 3.26], "O7": [8.2, 9.76, 9.7], "O10": [7.64, 1.69, 10.39], "O11": [7.92, 4.69, 4.27], "O12": [6.73, 4.79, 10.21], "O18": [6.25, 3.89, 1.07], "O20": [6.07, 3.54, 5.3], "O22": [4.37, 7.36, 8.13], "O23": [7.44, 7.08, 4.94], "O24": [0.77, 10.12, 3.95], "O26": [-0.07, 10.24, 6.95], "O30": [10.35, 0.06, 9.46], "O32": [1.87, 2.54, 4.15], "O33": [6.89, 7.63, 10.35], "O35": [5.22, 6.12, 5.63], "O37": [10.37, 1.75, 3.05], "O40": [9.05, 10.12, 1.88], "O43": [2.57, 5.37, 8.72], "O45": [7.71, 2.37, 2.97], "O46": [9.67, 7.99, 6.38], "O50": [7.24, 6.75, 7.69], "O51": [1.47, 6.99, 7.13], "O52": [6.71, 4.16, 7.7], "O53": [5.43, 0.89, 2.91], "O56": [10.02, 7.01, 8.74], "O59": [9.32, 8.26, 3.76], "O61": [6.72, 10.22, 1.07], "O62": [7.92, 7.48, 1.45], "O65": [4.98, 6.61, 11.83], "O67": [4.1, 3.82, 10.38], "O72": [5.53, 10.09, 8.71], "Zr74": [5.47, 7.67, 4.25], "Zr76": [3.39, 6.28, 6.63], "Zr79": [5.88, 3.01, 10.74], "Zr80": [9.82, 9.1, 8.2], "Zr84": [7.44, 0.26, 2.89], "Zr87": [8.14, 9.04, 0.16], "Zr91": [6.13, 8.13, 8.55], "Zr99": [10.49, 0.8, 4.98], "Zr105": [6.25, 3.92, 3.14], "Pd108": [4.16, 6.0, 9.95]}}, {"charge": "−4", "unpaired_electrons": 0, "carriers": "on or beside the defect", "lowest_of_the_charges_tried_at_fermi_levels": "above 3.71 eV", "formation_energy_in_r2scan_ev": 19.08, "correction_included_in_hse06_ev": 0.98, "bonds_of_the_added_Pd": "O at 2.02, O at 2.06, O at 2.33, Zr at 2.58 Å", "unpaired_electrons_tried_in_either_method": [0, 2], "starts": {"HSE06": 2, "r²SCAN": 16}, "largest_force_ev_per_angstrom": 0.017, "relaxed_positions_of_atoms_that_moved_over_0.15_angstrom": {"O1": [0.62, 4.35, 7.13], "O2": [6.3, 6.01, 2.83], "O5": [4.34, 3.39, 3.2], "O7": [8.25, 9.71, 9.65], "O9": [6.02, 8.76, 5.87], "O10": [7.63, 1.66, 10.4], "O11": [7.87, 4.61, 4.29], "O12": [6.76, 4.81, 10.24], "O15": [1.8, 7.7, 10.98], "O18": [6.25, 3.84, 1.06], "O20": [5.99, 3.4, 5.31], "O22": [4.17, 7.88, 7.57], "O23": [7.48, 6.97, 4.97], "O24": [0.76, 10.13, 3.93], "O27": [3.1, 10.43, 7.83], "O29": [3.6, 1.98, 5.82], "O30": [10.34, 0.11, 9.45], "O32": [1.83, 2.51, 4.04], "O33": [6.92, 7.62, 10.57], "O35": [5.17, 6.05, 5.53], "O38": [8.1, 9.87, 7.2], "O40": [9.08, 10.1, 1.88], "O42": [6.87, 9.2, 3.63], "O43": [2.79, 5.63, 8.72], "O45": [7.7, 2.34, 2.94], "O46": [9.61, 7.97, 6.41], "O47": [0.78, 5.13, 10.45], "O48": [8.67, 4.86, 1.9], "O50": [6.93, 6.7, 7.9], "O51": [1.39, 6.99, 7.07], "O52": [6.54, 4.05, 7.7], "O53": [5.42, 0.82, 2.93], "O54": [8.96, 5.11, 6.93], "O56": [10.0, 7.01, 8.72], "O58": [5.73, 0.72, 6.72], "O59": [9.39, 8.21, 3.79], "O61": [6.75, 10.24, 1.02], "O62": [8.0, 7.47, 1.5], "O65": [5.0, 6.6, 11.94], "O67": [4.13, 3.75, 10.28], "O71": [5.52, 1.78, 8.93], "O72": [5.55, 9.86, 8.83], "Zr76": [3.33, 6.3, 6.57], "Zr79": [5.91, 3.0, 10.7], "Zr80": [9.79, 9.13, 8.18], "Zr81": [4.56, 9.93, 6.55], "Zr82": [8.52, 6.46, 3.25], "Zr84": [7.46, 0.22, 2.85], "Zr87": [8.16, 9.02, 0.16], "Zr91": [5.68, 7.82, 8.96], "Zr93": [1.22, 6.8, 9.25], "Zr94": [5.1, 2.75, 7.04], "Zr95": [6.92, 5.14, 6.07], "Zr97": [10.62, 8.76, 2.3], "Zr99": [10.48, 0.8, 4.98], "Zr105": [6.23, 3.84, 3.12], "Pd108": [4.2, 6.08, 10.16]}}]}